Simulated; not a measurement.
{"formula": "NaAg2AcCl6", "space_group": "R3", "property": "refractive index and optical absorption", "method": {"name": "r²SCAN+rVV10 by independent particles, moved to HSE06's gap, without excitons, local fields, phonons or spin–orbit coupling", "program": "dft", "known_error": "In our tests on 54 crystals with direct gaps over 1.2 eV, it missed the refractive index measured below the gap by 3% on average, while Abbe numbers were about a quarter too high, and absorption near the edge was often only half the measured."}, "notes": ["The onsets share the error of HSE06's gap. In our tests on 80 compounds of Cu or Ag, HSE06 missed the measured gap by 0.35 eV on average, and was usually too narrow.", "The remaining notes are on the crystal's structure and ground state.", "r²SCAN+rVV10 puts Cu's and Ag's filled d levels too high, so such a compound's gap is typically 1 to 2 eV too narrow, and can close."], "values": {"refractive_index_at_long_wavelengths": 1.8, "electronic_permittivity": 3.24, "refractive_index_at_589_nm": 1.83, "birefringence_at_long_wavelengths": 0.005, "birefringence_at_589_nm": 0.004, "abbe_number": 36, "onset_of_direct_absorption_at_1_per_μm_eV": 5.22, "onset_above_band_gap_eV": 1.25, "onset_of_direct_absorption_at_10_per_μm_eV": 5.62, "direct_absorption_at_589_nm_per_μm": 0, "efficiency_of_an_ideal_solar_cell_0.5_μm_thick_by_direct_absorption_percent": 0.0}, "structure": {"cell": {"a": 6.957, "c": 19.047}, "sites": [["Na", "3a", 0, 0, 0], ["Ag", "3a", 0, 0, 0.1981], ["Ag", "3a", 0, 0, 0.6932], ["Ac", "3a", 0, 0, 0.499], ["Cl", "9b", 0.0238, 0.6765, 0.2665], ["Cl", "9b", 0.0438, 0.3511, 0.7643]], "relaxed_in": "r²SCAN+rVV10", "starting_structure": "a calculated one from the Alexandria database"}, "ground_state": {"method": "r²SCAN+rVV10", "program": "dft", "energy_above_hull_meV_per_atom": 87, "magnetic_order": "none"}, "notes_on_the_results": {"notes": ["Every transition is moved up by 0.99 eV, which makes the least direct gap 3.96 eV, as in HSE06. That is also its band gap.", "The transition across r²SCAN+rVV10's least direct gap, at Γ, is forbidden or nearly so: its Kane energy 2|p|²/m is under 0.01 eV. The first transition at that point whose mean Kane energy is 1 eV or more lies 1.63 eV higher.", "Direct absorption that is under 1 per μm, but can still matter in a thick piece, begins at the least direct gap of 3.96 eV.", "The polarisations' onsets lie close together: their spread, from where one reaches 1 per μm to where all do, is 0.05 eV.", "Up to 11 eV, the mean ε₂, smoothed by 0.1 eV, has peaks of 2.1 at 5.9 eV and 4.5 at 9.8 eV.", "The remaining notes are on the crystal's structure and ground state.", "The crystal's relaxation began in space group P1 with 10 atoms in the primitive cell, and ended within 0.03 Å of the higher symmetry of space group R3."]}, "run_times": {"this_property": ["HSE06 single point with band energies (10 atoms, 48 k-points, bands at 3 k-points): 89 s on 16 vCPUs (Intel Xeon).", "r²SCAN+rVV10 single point with independent-particle optics, 2 runs (10 atoms, 4×4×4 k-mesh): 46 s (1 k-point for the optics, 34 empty bands) and 6.0 min (61 empty bands, k·p interpolation between the k-points) on 4 vCPUs (AMD EPYC).", "Together these used 51 vCPU-minutes."]}}